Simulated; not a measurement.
{"formula": "UAs2", "space_group": "P4/nmm", "property": "relaxed structure and ground state", "method": {"name": "optB86b-vdW", "program": "VASP 6.6.1", "in_general": "The crystal is relaxed with density functional theory in VASP, a plane-wave PAW code, using optB86b-vdW, a nonlocal van der Waals functional, with spin. DFT starts from a learned potential's guess (PET-MAD or PET-OMat) where that lies near the starting structure, and from the starting structure too where the guess goes far. A few collinear magnetic orders are tried wherever a moment survives, and the relaxation keeps the starting symmetry unless such an order lowers it. All this is at 0 K, for perfectly ordered crystals, without zero-point energy, spin–orbit coupling or a Hubbard U. VASP gives the energies, forces and stresses, and our own optimiser moves the atoms and the cell, with the stress corrected for the finite cutoff.", "caveats": ["The moments on uranium are the spins alone, without the orbital moment, which opposes the spin and is usually as large or larger. The real moments on uranium, and their order, may be quite different, and in many such metals they vanish.", "Spin–orbit coupling, which is left out, splits the 5f bands of uranium, and DFT can miss strong correlation in them, so the real states at the Fermi level may be quite different.", "A partly filled f shell can have several states, which VASP didn't search, so this one may not be the lowest. We haven't tested this functional against measurements on such crystals."]}, "notes": ["The moments on uranium are the spins alone, without the orbital moment, which opposes the spin and is usually as large or larger. The real moments on uranium, and their order, may be quite different, and in many such metals they vanish.", "Uranium has no stable isotope, so this crystal is radioactive.", "A partly filled f shell can have several states, which VASP didn't search, so this one may not be the lowest. We haven't tested this functional against measurements on such crystals."], "values": {"volume_Å3_per_atom": 20.82, "density_g_per_cm3": 10.31, "formation_energy_eV_per_atom": -0.674, "band_gap_eV": 0.0, "magnetic_order": "antiferromagnetic", "net_spin_moment_μB_per_formula_unit": 0.0, "largest_atomic_spin_moment_μB": 1.46}, "structure": {"origin_choice": 2, "cell": {"a": 3.946, "c": 8.021}, "sites": [["U", "2c", 0.25, 0.25, 0.2837], ["As", "2a", 0.75, 0.25, 0], ["As", "2c", 0.25, 0.25, 0.643]], "relaxed_in": "optB86b-vdW", "starting_structure": "a measured one from the Crystallography Open Database", "before_relaxation": {"space_group": "P4/nmm", "origin_choice": 2, "cell": {"a": 3.954, "c": 8.116}, "sites": [["U", "2c", 0.25, 0.25, 0.2827], ["As", "2a", 0.75, 0.25, 0], ["As", "2c", 0.25, 0.25, 0.641]]}}, "measured": ["Measured at an unlisted temperature: a = 3.954 Å and c = 8.116 Å (Journal de Physique (Paris) 26, 561, 1965; COD 1541347). The relaxed volume is 1.6% smaller. In the measured cell, the relaxed fractional coordinates put every atom within 0.02 Å of its measured place."], "notes_on_the_results": {"notes": ["Relaxed UAs₂: space group P4/nmm, 6 atoms in the primitive cell, 20.82 Å³ per atom, 10.31 g/cm³", "Neighbours: U has 9 As (4 at 2.85, 1 at 2.88 and 4 at 3.01 Å). As1 has 4 As at 2.79 Å and 4 U at 3.01 Å. As2 has 5 U (4 at 2.85 and 1 at 2.88 Å). The shortest U–U distance is 3.95 Å.", "Formation energy: −0.674 eV per atom, from α-U (space group Cmcm) and grey As (space group R-3m).", "Magnetism: undecided, since the lowest states are too close to rank with confidence. One has a net moment of 1.6 μB per formula unit, and the results here are for another, which is antiferromagnetic, with no net moment. Spins are parallel out to 4.45 Å, and opposed in all of the U–U pairs at 5.34 Å and in none at 5.58 Å. The spins form (001) layers 3.5 to 4.6 Å apart, two up and two down. The moments within atomic spheres, whose radii are about 0.4 of each atom's shortest bond and so grow with it, are U ±1.46, As2 ±0.08 μB.", "This is the lowest state found from seven collinear starts. On the structure relaxed from parallel spins, rougher runs with fewer k-points give the states these energies in meV per U, by the share of U–U pairs that are opposed: this order (none at 3.94 Å, none at 4.46 Å and all at 5.34 Å), −4.0; parallel, 0; none at 3.94 Å, all at 4.46 Å and none at 5.34 Å, +11.2; none at 3.94 Å, all at 4.46 Å and all at 5.34 Å, +11.3; all at 3.94 Å, half at 4.46 Å and half at 5.34 Å, +44. With each relaxed and with the full k-points, this state lies 5.0 meV per U below parallel spins. The list leaves out further states, from +53 up.", "Band gap (optB86b-vdW): none, so it is a metal. The density of states at the Fermi level, averaged over about 0.1 eV, is 1.71 per eV per atom. Spin–orbit coupling, which is left out, splits the 5f bands of uranium, and DFT can miss strong correlation in them, so the real states at the Fermi level may be quite different."]}, "run_times": {"this_calculation": ["VASP, optB86b-vdW single point, 12 runs: from 27 s (6 atoms, 192 k-points, light settings) to 4.3 min (12 atoms, 96 k-points, spin-polarised, light settings) on 16 vCPUs, summing to 21 min.", "The learned potential PET-OMat, finite-difference Hessian to precondition DFT's relaxation, 4 runs: from 8 s (6 atoms) to 9 s (12 atoms) on 4 vCPUs (AMD EPYC), summing to 33 s.", "VASP, optB86b-vdW relaxation, 4 runs (spin-polarised): from 3.4 min (6 atoms, 192 k-points, 3 steps) to 15 min (12 atoms, 84 k-points, 4 steps) on 16 vCPUs, summing to 33 min.", "VASP, optB86b-vdW single point with band energies (12 atoms, 196 k-points, bands at 75 k-points, spin-polarised): 10 min on 16 vCPUs (Intel Xeon).", "Together these used 17 vCPU-hours."]}}